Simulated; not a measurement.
{"formula": "La2YCuTe5", "space_group": "Cmc2_1", "property": "band gap", "method": {"name": "HSE06, without phonons or spin–orbit coupling, but for the values that name the coupling", "program": "dft", "known_error": "In our tests on 80 compounds of Cu or Ag, HSE06 missed the measured gap by 0.35 eV on average, and was usually too narrow."}, "notes": ["The change that spin–orbit coupling makes to the gap is from HSE06 made self-consistent with it."], "caution": "The crystal's structure or ground state is in some doubt; see the notes after the results.", "structure": {"cell": {"a": 4.364, "b": 19.032, "c": 13.041}, "sites": [["La", "4a", 0, 0.1103, 0], ["La", "4a", 0, 0.1226, 0.3766], ["Y", "4a", 0, 0.1909, 0.6762], ["Cu", "4a", 0, 0.4302, 0.2337], ["Te", "4a", 0, 0.0402, 0.6321], ["Te", "4a", 0, 0.289, 0.015], ["Te", "4a", 0, 0.3107, 0.3398], ["Te", "4a", 0, 0.3543, 0.6855], ["Te", "4a", 0, 0.4999, 0.4051]], "relaxed_in": "r²SCAN+rVV10", "starting_structure": "a calculated one from the Alexandria database"}, "values": {"band_gap_eV": 0.69, "gap_type": "direct", "valence_top_at": "Γ", "conduction_bottom_at": "Γ", "least_direct_gap_eV": 0.69, "band_gap_with_spin_orbit_eV": 0.53, "least_direct_gap_with_spin_orbit_eV": 0.53}, "ground_state": {"method": "r²SCAN+rVV10", "program": "dft", "energy_above_hull_meV_per_atom": 11, "band_gap_eV": 0.33, "band_gap_with_spin_orbit_eV": 0.23, "magnetic_order": "none"}, "notes_on_the_results": {"notes": ["The coupling changes the ground state's gap by at most a third, and on average narrows its direct gaps by under a third of the least one, so the bands are taken not to be inverted by it.", "The remaining notes are on the crystal's structure and ground state.", "The ground state's band edges weren't searched for again with spin–orbit coupling, so its gap with that may be too wide."]}, "run_times": {"this_property": ["HSE06 single point with band energies, 2 runs (18 atoms, bands at 2 k-points): 40 s (20 k-points) and 43 s (24 k-points) on 32 vCPUs (AMD EPYC).", "HSE06 single point with band energies (18 atoms, 10 k-points, bands at 2 k-points): 37 s on 16 vCPUs (AMD EPYC).", "HSE06 single point, 2 runs (18 atoms): 30 s (20 k-points) and 36 s (24 k-points) on 32 vCPUs (AMD EPYC).", "HSE06 single point (18 atoms, 10 k-points): 28 s on 16 vCPUs (AMD EPYC).", "HSE06+SOC single point (18 atoms, 20 k-points): 4.4 min on 32 vCPUs (AMD EPYC).", "HSE06+SOC single point with band energies (18 atoms, 20 k-points, bands at 5 k-points): 7.4 min on 32 vCPUs (AMD EPYC).", "Together these used 7.9 vCPU-hours."]}}